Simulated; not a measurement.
{"formula": "MnTe2O5", "space_group": "P4_2/nbc", "property": "refractive index and optical absorption", "method": {"name": "r²SCAN+U by independent particles, moved to HSE06's gap, without excitons, local fields, phonons or spin–orbit coupling", "program": "dft", "known_error": "We have no test on magnets, and in our tests on 54 other crystals with direct gaps over 1.2 eV, it missed the refractive index measured below the gap by 3% on average."}, "notes": ["In a magnet one shift for all transitions is crude, and those within an ion's own shell, which colour many such crystals, are missing. If p, d or f levels of Te form a band edge, spin–orbit coupling mixes them, which can brighten a weak or forbidden transition, though not one that parity forbids, and can shrink the spread between polarisations.", "The onsets share the error of HSE06's gap. In our tests on eight chalcogenides of divalent manganese, HSE06 missed the measured gap by 0.3 eV on average, and was about 1 eV too narrow in the one oxide.", "The remaining notes are on the crystal's structure and ground state.", "In our tests on oxides of divalent Mn or Ni, the gap in r²SCAN with a U was mostly too narrow, by up to 1.8 eV.", "r²SCAN+U can choose the wrong magnetic order, or give one to a crystal that really has none."], "structure": {"origin_choice": 2, "cell": {"a": 8.814, "c": 12.967}, "sites": [["Mn", "4a", 0.25, 0.25, 0], ["Mn", "4c", 0.25, 0.25, 0.25], ["Te", "16k", 0.0381, 0.5643, 0.117], ["O", "8j", 0.5537, 0.5537, 0.25], ["O", "16k", 0.0248, 0.1242, 0.952], ["O", "16k", 0.1024, 0.17, 0.3655]], "relaxed_in": "r²SCAN+U (U = 1.7 eV on Mn)", "starting_structure": "a measured one from the Crystallography Open Database"}, "values": {"refractive_index_at_long_wavelengths": 2.0, "electronic_permittivity": 4.0, "refractive_index_at_589_nm": 2.06, "refractive_index_at_589_nm_by_polarisation": {"across c": 2.0, "along c": 2.17}, "birefringence_at_long_wavelengths": 0.154, "birefringence_at_589_nm": 0.173, "abbe_number": 26, "onset_of_direct_absorption_at_1_per_μm_eV": 4.19, "onset_above_band_gap_eV": 1.0, "onset_of_direct_absorption_at_10_per_μm_eV": 4.93, "direct_absorption_at_589_nm_per_μm": 0, "efficiency_of_an_ideal_solar_cell_0.5_μm_thick_by_direct_absorption_percent": 0.1}, "ground_state": {"method": "r²SCAN+U", "program": "dft", "energy_above_hull_meV_per_atom": 3, "magnetic_order": "antiferromagnetic"}, "notes_on_the_results": {"notes": ["Every transition is moved up by 0.89 eV, which makes the least direct gap 3.22 eV, as in HSE06. The band gap in HSE06 is 3.19 eV, and without phonons nothing is absorbed between the two.", "The transition across r²SCAN+U's least direct gap, at Γ, is forbidden or nearly so: its Kane energy 2|p|²/m is under 0.01 eV. The first transition at that point whose mean Kane energy is 1 eV or more lies 1.87 eV higher.", "Direct absorption that is under 1 per μm, but can still matter in a thick piece, begins at the least direct gap of 3.22 eV.", "Some polarisation reaches 1 per μm at 3.97 eV, and at 4.20 eV all of them do, a spread of 0.23 eV. By axis, it is first reached at 4.19 eV across c and 3.97 eV along c. In between, the strongest absorption falls back to 0.68 per μm, at 4.06 eV.", "Up to 10 eV, the mean ε₂, smoothed by 0.1 eV, has a peak of 5.7 at 6.6 eV.", "Sunlight (AM1.5G) offers 1.1 mA/cm² above the band gap of 3.19 eV, of which a film 500 nm thick on a mirror, with no reflection at its front, absorbs 0.1. With only the radiative loss of a perfect absorber with that gap, a film's efficiency would be 0.1%."]}, "run_times": {"this_property": ["HSE06 single point with band energies (64 atoms, 4 k-points, bands at 3 k-points, spin-polarised): 91 s on 32 vCPUs (AMD EPYC).", "r²SCAN+U single point with independent-particle optics (64 atoms, 36 k-points, 18-point k-mesh for the optics, 554 bands, k·p interpolation between the k-points, spin-polarised): 6.4 min on 16 vCPUs (Intel Xeon).", "r²SCAN+U single point with independent-particle optics (64 atoms, 36 k-points, 1 k-point for the optics, 133 empty bands, spin-polarised): 6.4 min on 16 vCPUs (Intel Xeon).", "Together these used 4.2 vCPU-hours."]}}